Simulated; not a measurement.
{"material": "HfO2 with Y on 6.25% of the cation sites and compensating vacancies on 1.56% of the O sites, as a (111) film at 0% biaxial strain", "wanted": "its permittivity, stiffness and piezoelectric constants", "series": ["Fluorite oxides with 2 Y on cation sites and 1 anion vacancy, in a cell of 32 formula units, as a (111) film at 0% strain: the host changes", "HfO2 with 2 X on cation sites and 1 anion vacancy, in a cell of 32 formula units, as a (111) film at 0% strain: the element X changes", "HfO2 with 2n Y on cation sites and n anion vacancies, in a cell of 32 formula units, as a (111) film at 0% strain: the number n changes", "HfO2 with 2 Y on cation sites and 1 anion vacancy, in a cell of 32 formula units, as a (111) film: the strain changes"], "method": "Plane-wave PAW DFT in our DFT code, at 0 K, in a neutral periodic cell of 32 formula units, Hf30Y2O63, with a smooth cutoff centred at 570 eV (510 in HSE06). Structures were searched with the learned potential PET-MAD, and relaxed on the forces of r²SCAN+rVV10. The cations are in one fixed quasi-random arrangement. Vacancies and guest anions are on the lowest sites that a search of each stress-free phase found. The search for the tetragonal phase leans against forms in which Hf and Zr lose their eighth bond, so such a form can lie lower. The film is a bulk cell with no surfaces, whose plane is held at this strain from the same composition's stress-free polar phase (positive is tensile). It can stretch and shear out of that plane. The other phases are clamped to that plane, each in the lowest of the orientations that fit it best. One that wasn't found may last in an orientation that fits less well. Values in r²SCAN, PBEsol and LDA are each relaxed again in that functional, on its own lattice. Gaps are between the last filled and the first empty level on four k-points that include Γ, after a search for lower electronic states, and HSE06's are on the r²SCAN+rVV10 structures. Optical permittivities and Born charges are by perturbation theory, on k-points that our DFT code refines. The ions' harmonic response, the stiffness and the Berry phases are by finite differences on the k-point (¼, ¼, ¼).", "definitions": "Permittivities are relative and at fixed strain, stiffnesses are at fixed field, and piezoelectric constants are the proper ones. All are those of one domain, with no part from moving walls, hopping defects or a change of phase. Axes 1, 2 and 3 are x, y and z, which lie along or near each cell's a, b and c. In the polar phase a is the long axis, and c points along the polarisation as counted from the fluorite structure. The tetragonal phase has a cell like the fluorite's, and its fourfold axis is that of its largest shift, which is usually a. d33f is along the normal of the film, with the plane across it clamped. A mean is a third of the trace. Stiffnesses are the slopes of the stress in the strained state, and C13 is that of σ3. The effective polar frequency is that at which one vibration with all the Born charges' strength would give the ions' part of the permittivity. The shifts are means along axis 3, for a field or a strain along it, and linearity is tested only there. Coordinations are Hoppe's effective ones.", "known_errors": ["Mean errors of r²SCAN+rVV10 against measurements at room temperature, with marks that were set beforehand: monoclinic and polar fluorites' static permittivity, 17% on 4 values (mark 25%); bulk yttria-stabilised zirconia's static permittivity, 21% on 4 values (mark 20%) and 44% on 1 change with doping, which misses; doped tetragonal and cubic films' static permittivity, 41% on 6 values (mark 25%), which misses; yttria-stabilised zirconia's optical permittivity, 9% on 1 value (mark 10%).", "For HfO2 and its alloys alone, the sizes were off by these amounts: static permittivity −31 to +145% (8 values).", "For ZrO2 and its alloys alone, the sizes were off by these amounts: static permittivity −11 to +27% (6 values); optical permittivity +9% (1 value).", "Laboratories differ by up to about half on these permittivities. Stiffnesses, piezoelectric constants, strained films and uncompensated vacancies weren't checked against measurements.", "Against denser k-meshes, in one or two doped cells, the semilocal permittivities, stiffnesses and e33 moved by 0.2% at most, and the shears' e by under 2%, but the one k-point splits tetragonal HfO2's two equal principal values by up to 6%.", "In 16 polar cells VASP, along our DFT code's patterns of shifts, differed on average by 2.9% in the ions' part of ε33, 3.7% in e33 and 0.6% in C33.", "In 3 doped hafnias, the standard deviation between two or three quasi-random arrangements was 0 to 2% in the monoclinic phase's mean static permittivity, 1 to 5% in the polar one's, 18 to 39% in the tetragonal one's and 7 to 43% in e33.", "In 5 doped zirconias, the standard deviation between two or three quasi-random arrangements was 0 to 1% in the monoclinic phase's mean static permittivity, 1 to 10% in the polar one's, 2 to 7% in the tetragonal one's and 3 to 32% in e33."], "doubts": ["Some of these results are doubtful; see the notes after them."], "phases": {"polar orthorhombic (Pca2₁)": {"mean_static_permittivity": {"r²SCAN+rVV10": 21.0, "r²SCAN": 21.7, "PBEsol": 22.4, "LDA": 21.2}, "static_permittivity_normal_to_the_film": {"r²SCAN+rVV10": 20.8, "r²SCAN": 21.5, "PBEsol": 22.1, "LDA": 21.0}, "static_permittivity_11_22_33": {"r²SCAN+rVV10": [18.6, 22.4, 22.1], "r²SCAN": [19.1, 23.2, 22.8], "PBEsol": [19.8, 24.2, 23.1], "LDA": [18.9, 23.0, 21.8]}, "mean_optical_permittivity": {"r²SCAN+rVV10": 4.67, "r²SCAN": 4.64, "PBEsol": 5.06, "LDA": 5.09}, "e33_C_per_m2": {"r²SCAN+rVV10": -1.28, "r²SCAN": -1.15, "PBEsol": -1.2, "LDA": -1.34}, "e31_C_per_m2": {"r²SCAN+rVV10": -1.33, "r²SCAN": -1.58, "PBEsol": -1.29, "LDA": -1.0}, "e32_C_per_m2": {"r²SCAN+rVV10": -1.37, "r²SCAN": -1.36, "PBEsol": -1.31, "LDA": -1.28}, "e15_C_per_m2": {"r²SCAN+rVV10": -0.18, "r²SCAN": -0.25, "PBEsol": -0.18, "LDA": -0.1}, "e24_C_per_m2": {"r²SCAN+rVV10": 0.61, "r²SCAN": 0.6, "PBEsol": 0.66, "LDA": 0.69}, "d33f_pm_per_V": {"r²SCAN+rVV10": -1.76, "r²SCAN": -1.91, "PBEsol": -1.65, "LDA": -1.35}, "C11_C22_C33_GPa": {"r²SCAN+rVV10": [388, 398, 394], "r²SCAN": [367, 397, 396], "PBEsol": [371, 381, 378], "LDA": [407, 400, 393]}, "C23_C13_C12_GPa": {"r²SCAN+rVV10": [131, 118, 153], "r²SCAN": [129, 110, 143], "PBEsol": [128, 117, 149], "LDA": [137, 134, 167]}, "C44_C55_C66_GPa": {"r²SCAN+rVV10": [92, 86, 125], "r²SCAN": [90, 81, 121], "PBEsol": [85, 80, 118], "LDA": [89, 89, 127]}, "gap_eV": {"r²SCAN+rVV10": 3.82, "r²SCAN": 3.91, "PBEsol": 3.43, "LDA": 3.38, "HSE06": 4.94}, "lattice_constants_A": {"r²SCAN+rVV10": [5.24, 5.036, 5.079], "r²SCAN": [5.256, 5.048, 5.095], "PBEsol": [5.236, 5.034, 5.077], "LDA": [5.189, 4.994, 5.033]}, "what_explains_them_in_r²SCAN+rVV10": {"volume_per_cation_site_A3": 33.51, "density_g_per_cm3": 10.129, "by_element": {"Y": {"coordination": 6.4, "bond_A": 2.255, "bader_charge_e": 2.24, "mean_born_charge_e": 3.96, "shift_against_O_pm_per_MV_per_cm": 0.93, "shift_against_O_pm_per_percent_of_strain": -1.65}, "Hf": {"coordination": 6.7, "bond_A": 2.13, "bader_charge_e": 2.73, "mean_born_charge_e": 5.17, "shift_against_O_pm_per_MV_per_cm": 0.72, "shift_against_O_pm_per_percent_of_strain": -0.94}, "O": {"coordination": 3.4, "bond_A": 2.133, "bader_charge_e": -1.37, "mean_born_charge_e": -2.59}}, "mean_stress_in_the_plane_GPa": 0.2, "anions'_mean_polar_shift_A": 0.272, "vacancies'_and_guest_anions'_sites": [{"what": "anion vacancy", "bonded_sites": ["Hf", "Hf", "Y"], "nearest_dopant_A": 2.0}], "effective_polar_frequency_per_cm": 305, "ions'_part_of_the_permittivity_33": {"linear": 17.5, "between fields of ±1 MV/cm": 17.5}, "with_the_ions_clamped": {"e33_C_per_m2": 0.58, "C33_GPa": 443}, "ions'_part_of_e33_C_per_m2": {"linear": -1.86, "between strains of ±0.5%": -1.87}}}, "tetragonal (P4₂/nmc)": {"orientation": "It has its fourfold axis at about 55° to the film's normal.", "mean_static_permittivity": {"r²SCAN+rVV10": 45.5, "r²SCAN": 39.6, "PBEsol": 47.9, "LDA": 41.5}, "static_permittivity_normal_to_the_film": {"r²SCAN+rVV10": 38.4, "r²SCAN": 41.2, "PBEsol": 40.7, "LDA": 32.6}, "static_permittivity's_principal_values": {"r²SCAN+rVV10": [19.3, 42.5, 74.9], "r²SCAN": [19.5, 47.6, 51.7], "PBEsol": [20.5, 45.3, 78.0], "LDA": [20.1, 38.1, 66.3]}, "mean_optical_permittivity": {"r²SCAN+rVV10": 4.68, "r²SCAN": 4.64, "PBEsol": 5.08, "LDA": 5.13}, "gap_eV": {"r²SCAN+rVV10": 4.97, "r²SCAN": 4.97, "PBEsol": 4.41, "LDA": 4.35, "HSE06": 6.1}, "lattice_constants_A": {"r²SCAN+rVV10": [5.079, 5.07, 5.166], "r²SCAN": [5.093, 5.089, 5.202], "PBEsol": [5.075, 5.069, 5.161], "LDA": [5.036, 5.026, 5.096]}, "share_of_Hf_and_Zr_with_eight_bonds_of_those_that_vacancies_allow": {"r²SCAN+rVV10": 0.72, "r²SCAN": 0.53, "PBEsol": 0.72, "LDA": 0.84}, "what_explains_them_in_r²SCAN+rVV10": {"angles_deg": [88.6, 90.8, 91.5], "volume_per_cation_site_A3": 33.23, "density_g_per_cm3": 10.212, "by_element": {"Y": {"coordination": 7.6, "bond_A": 2.313, "bader_charge_e": 2.26, "mean_born_charge_e": 3.95, "shift_against_O_pm_per_MV_per_cm": 0.58}, "Hf": {"coordination": 6.6, "bond_A": 2.132, "bader_charge_e": 2.73, "mean_born_charge_e": 5.21, "shift_against_O_pm_per_MV_per_cm": 0.65}, "O": {"coordination": 3.3, "bond_A": 2.14, "bader_charge_e": -1.37, "mean_born_charge_e": -2.61}}, "mean_stress_in_the_plane_GPa": -0.6, "anions'_mean_tetragonal_shift_along_a_b_c_A": [0.0, 0.03, 0.25], "vacancies'_and_guest_anions'_sites": [{"what": "anion vacancy", "bonded_sites": ["Hf", "Hf", "Hf", "Hf"], "nearest_dopant_A": 4.1}], "effective_polar_frequency_per_cm": 193, "ions'_part_of_the_permittivity_33": {"linear": 16.1, "between fields of ±1 MV/cm": 16.1}}}, "monoclinic (P2₁/c)": {"not_found": "It distorted past our own limits for counting it as that phase. It ended 0.34 Å rms from the pure monoclinic phase, with 5 atoms over 0.7 Å from its sites, and 46% of the way to the polar phase."}}, "r²SCAN+rVV10_structure_of_the_polar_phase": {"cell_A": [[10.48, 0.003, 0.013], [-0.009, 10.071, 0.013], [-0.009, 0.003, 10.158]], "fractional_positions": {"Y": "0.9880 0.9956 0.9970; 0.7653 0.4869 0.7431", "Hf": "0.9843 0.9907 0.5016; 0.0180 0.7555 0.7496; 0.0189 0.7583 0.2497; 0.9840 0.4905 0.9996; 0.9845 0.4906 0.4970; 0.0157 0.2584 0.7501; 0.0175 0.2607 0.2507; 0.7658 0.9871 0.7465; 0.7683 0.9949 0.2543; 0.7402 0.7685 0.0185; 0.7354 0.7597 0.4975; 0.7667 0.4913 0.2501; 0.7340 0.2578 0.0017; 0.7340 0.2554 0.4979; 0.4835 0.9918 0.9976; 0.4825 0.9938 0.4969; 0.4983 0.7642 0.7414; 0.5148 0.7588 0.2488; 0.4859 0.4899 0.0038; 0.4865 0.4876 0.5035; 0.5161 0.2553 0.7513; 0.5162 0.2588 0.2500; 0.2604 0.9927 0.7501; 0.2663 0.9918 0.2485; 0.2343 0.7565 0.9997; 0.2321 0.7578 0.4980; 0.2681 0.4880 0.7507; 0.2683 0.4914 0.2524; 0.2329 0.2618 0.0040; 0.2335 0.2576 0.5000", "O": "0.8573 0.8461 0.8726; 0.8828 0.8508 0.6252; 0.8689 0.8558 0.3776; 0.8784 0.8513 0.1337; 0.9329 0.5934 0.8237; 0.8228 0.5919 0.5549; 0.9365 0.5874 0.3128; 0.8124 0.5881 0.0619; 0.8733 0.3438 0.8783; 0.8851 0.3511 0.6209; 0.8660 0.3556 0.3744; 0.8834 0.3591 0.1271; 0.9302 0.0857 0.7996; 0.8118 0.0828 0.5633; 0.9347 0.0915 0.3220; 0.8112 0.0946 0.0792; 0.6152 0.8609 0.8744; 0.6280 0.8910 0.6250; 0.6152 0.8927 0.3757; 0.6320 0.9014 0.1272; 0.5825 0.6467 0.5943; 0.6845 0.6624 0.3182; 0.5720 0.6588 0.0705; 0.6141 0.3896 0.8777; 0.6280 0.3817 0.6199; 0.6179 0.3962 0.3738; 0.6335 0.3935 0.1264; 0.6787 0.1485 0.8269; 0.5665 0.1543 0.5721; 0.6806 0.1602 0.3216; 0.5620 0.1611 0.0700; 0.3623 0.8565 0.8720; 0.3783 0.8577 0.6197; 0.3654 0.8549 0.3718; 0.3872 0.8556 0.1212; 0.4475 0.5909 0.8250; 0.3259 0.5954 0.5765; 0.4359 0.5921 0.3264; 0.3209 0.5913 0.0740; 0.3676 0.3555 0.8758; 0.3833 0.3541 0.6263; 0.3690 0.3561 0.3776; 0.3824 0.3552 0.1275; 0.4332 0.0845 0.8170; 0.3155 0.0905 0.5704; 0.4336 0.0903 0.3198; 0.3173 0.0883 0.0674; 0.1204 0.8856 0.8687; 0.1325 0.8942 0.6221; 0.1166 0.8949 0.3750; 0.1405 0.8876 0.1284; 0.1882 0.6548 0.8199; 0.0707 0.6570 0.5706; 0.1841 0.6581 0.3224; 0.0656 0.6612 0.0681; 0.1191 0.3950 0.8760; 0.1355 0.3947 0.6264; 0.1191 0.3944 0.3758; 0.1349 0.4029 0.1270; 0.1796 0.1569 0.8264; 0.0672 0.1604 0.5685; 0.1857 0.1604 0.3206; 0.0714 0.1723 0.0775"}}, "notes_on_the_results": {"doubts": ["In r²SCAN+rVV10, r²SCAN and PBEsol the tetragonal cell has distorted with the cell's own period, and only 53 to 72% of the Hf and Zr that could have eight bonds keep them. That can halve its permittivity."]}, "run_times": ["one phase's search with PET-MAD, and its r²SCAN+rVV10 relaxations in our DFT code, 3 runs (95 atoms): 756 to 1,658 s each on 4 vCPUs (AMD EPYC).", "one phase's search with PET-MAD, and its r²SCAN+rVV10 relaxations in our DFT code, 3 runs (95 atoms): 1,033 to 1,772 s each on 8 vCPUs (AMD EPYC).", "one phase's r²SCAN+rVV10 relaxations in our DFT code as a clamped film, with starts and steps from PET-MAD, 3 runs (95 atoms): 156 to 559 s each on 8 vCPUs (Intel Xeon).", "r²SCAN+rVV10 relaxations and responses to fields and strains, for 2 phases, in our DFT code (95 atoms): 3,736 s on 16 vCPUs (AMD EPYC).", "the phases relaxed again in r²SCAN, in our DFT code, with steps from PET-MAD (95 atoms): 133 s on 8 vCPUs (AMD EPYC).", "r²SCAN relaxations and responses to fields and strains, for 2 phases, in our DFT code (95 atoms): 1,278 s on 16 vCPUs (AMD EPYC).", "the phases relaxed again in PBEsol, in our DFT code, with steps from PET-MAD (95 atoms): 177 s on 8 vCPUs (Intel Xeon).", "PBEsol relaxations and responses to fields and strains, for 2 phases, in our DFT code (95 atoms): 1,927 s on 16 vCPUs (Intel Xeon).", "the phases relaxed again in LDA, in our DFT code, with steps from PET-MAD (95 atoms): 160 s on 8 vCPUs (Intel Xeon).", "LDA relaxations and responses to fields and strains, for 2 phases, in our DFT code (95 atoms): 2,104 s on 16 vCPUs (Intel Xeon).", "HSE06 single points in our DFT code, with a search for lower electronic states (95 atoms): 22 s on one H100."]}